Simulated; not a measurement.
{"material": "amorphous SiO₂/largely crystalline HfO₂ with an oxide layer of 50% Al and 50% Po", "family": "dipole layers between amorphous silica and largely crystalline hafnia", "design": {"dopant": "Al", "codopant": "Po", "share": 50}, "added_cations_1e14_per_cm2": {"Al": 3.63, "Po": 3.63}, "method": "Learned potentials made this structure. NEP89 quenched the two films, and PET-MAD relaxed them, and then, with every mass set to 25 u, melted the middle of the stack at 5000 K, held it at 3200 K for 4.5 ps, cooled it to 1400 K in 9 ps and then to 100 K, and relaxed it. r²SCAN at 500 eV (PAW, Γ point, dipole correction) then relaxed it for up to 12 steps, towards 0.12 eV/Å. Atoms tagged 0 stayed where the potentials put them, and those tagged 2 moved as one body. The undoped stacks' and crystalline oxides' values were calculated beforehand in the DFT code, with the same PAW files. A threshold shift is the vacuum step of a blank, which is the same stack with a layer of HfO₂, less this stack's.", "check_against_measurements": "This method missed its check: for six elements, differences between mean shifts were 0.32 V off, where 0.25 was allowed and predicting no change gives 0.44. That supports a large change's direction, and not its size. The other quantities are unchecked. Measured with Al alone, in other stacks: +40 mV for each 10¹⁴/cm² (Suarez-Segovia et al., IEEE Electron Device Letters), and +0.12 V for 0.56 nm of its oxide (Zheng et al., IEEE Transactions on Electron Devices, 2022). No measured shift was compared for Po.", "limits": "There is no silicon channel, gate metal or fixed charge, and the layer was put at the interface by hand. The potentials have no explicit long-range electrostatics. PET-MAD's energies favour large dipoles more than r²SCAN's do, so it probably exaggerates differences between layers. The slab's free faces can set its gap. The melt's height is fixed by an assumed volume for each oxide, which the added thickness mostly repeats.", "note": "This is one small glass. Its step scatters from glass to glass by 0.6 to 1.2 V, depending on the layer, so only the mean of many is a prediction. A state's shares are as the DFT code divides it among the atoms, and another division would give other shares.", "zero_of_the_shifts": "The blank only adds HfO₂ to HfO₂, which should shift nothing, yet its vacuum step lies 0.26 ± 0.05 V from that of the stack with no layer, for an unknown cause. So the zero of these shifts is unsure by about that much, and those from the blank were mostly more negative than the measured ones.", "threshold_shift_of_all_cells_V": {"mean": -0.625, "standard_error": 0.078, "cells": 123, "mean_from_the_stack_with_no_layer": -0.358}, "r2SCAN": {"vacuum_step_hafnia_less_silica_eV": -0.814, "slab_gap_eV": 2.874, "highest_filled_state_shares": {"O": 0.95, "Si": 0.0, "Hf": 0.05, "Po": 0.0, "Al": 0.0}, "lowest_empty_state_shares": {"O": 0.47, "Si": 0.02, "Hf": 0.03, "Po": 0.47, "Al": 0.0}, "threshold_shift_V": -0.277, "largest_force_left_eV_per_angstrom": 0.11, "dopants": {"Al": {"effective_coordination_number": 3.96, "oxygen_bond_angstrom": 1.775, "share_of_its_oxygens_on_Si": 0.43, "share_of_its_oxygens_on_Hf": 0.5}, "Po": {"effective_coordination_number": 3.54, "oxygen_bond_angstrom": 2.071, "share_of_its_oxygens_on_Si": 0.31, "share_of_its_oxygens_on_Hf": 0.69}}, "Si_O_Si_bridges": 40, "oxygens_on_one_Si": 16, "O_O_bonds": 0}, "structure_from_the_learned_potentials": {"cell_angstrom": [10.5, 10.5, 29.0], "elements": "O O O Si O O Si Si O O O O O O Si O O Si Si O O O Si O O Si Si Si Si O O O Si Si O O O O O O O O O Si O Si O O O O O O Si Si Si O Si O Si O Si O O Si O Si Si O O O O O O O Hf Hf O O O Hf O O O Hf O Hf Hf O O O O Hf O Hf O O Hf O Hf O Hf O O Hf O Hf O O O O O O Hf O O O O Hf Hf Hf O O O O O Hf O Hf O O O Hf Hf Hf O O Hf O Hf O O O O O Po O O O O O O Al Al O Po Al O Po Po Al O O O O O O", "tags": "0101010001001100011110011111000000101000011100110011001110000000111100112121111221111222211111112111122221221222211122112221111212112112212211211111111111111111111111", "positions_angstrom": [[1.491, 1.993, 8.766], [2.334, 4.503, 10.057], [9.067, 2.102, 5.26], [3.773, 2.837, 18.331], [9.126, 8.83, 7.418], [0.971, 6.167, 11.454], [10.117, 4.784, 8.142], [3.852, 3.66, 6.429], [1.049, 8.034, 7.485], [5.155, 8.572, 10.1], [8.272, 7.332, 5.418], [5.706, 0.946, 7.987], [7.181, 1.985, 9.919], [0.25, 10.165, 8.916], [5.2, 6.271, 7.044], [8.322, 10.027, 5.223], [3.523, 3.583, 7.99], [1.204, 0.647, 9.783], [2.486, 5.965, 10.807], [9.262, 4.161, 13.101], [7.356, 8.568, 11.798], [2.605, 4.09, 5.517], [10.39, 8.672, 8.421], [2.323, 10.196, 10.48], [5.926, 6.683, 13.094], [6.643, 1.712, 11.449], [6.462, 9.339, 10.733], [8.775, 2.727, 13.558], [1.323, 4.971, 5.892], [8.034, 4.657, 5.614], [4.728, 7.453, 6.038], [4.507, 6.543, 8.491], [7.152, 0.854, 8.739], [3.943, 8.838, 6.334], [9.991, 4.989, 9.73], [4.949, 4.838, 6.34], [5.442, 2.626, 12.035], [9.481, 3.463, 7.438], [6.614, 1.457, 5.542], [8.233, 0.871, 7.52], [0.058, 4.29, 5.152], [7.328, 9.901, 9.457], [1.976, 8.658, 17.512], [3.999, 7.93, 9.159], [1.112, 4.947, 7.52], [1.286, 8.006, 5.872], [0.366, 1.285, 11.057], [3.519, 2.22, 10.366], [4.82, 10.1, 5.907], [6.773, 6.34, 7.305], [7.944, 1.864, 12.427], [10.129, 7.705, 9.707], [9.26, 3.594, 5.821], [5.319, 1.043, 6.397], [2.692, 3.082, 9.265], [2.724, 7.344, 9.986], [3.866, 2.146, 11.97], [9.29, 6.03, 7.503], [9.034, 8.709, 5.794], [0.013, 8.662, 5.144], [8.076, 6.075, 6.421], [2.578, 8.879, 5.484], [1.52, 6.485, 5.395], [8.101, 0.973, 5.897], [3.658, 0.694, 12.688], [10.015, 6.377, 10.648], [4.305, 6.931, 13.009], [8.845, 6.433, 11.69], [3.565, 8.89, 7.913], [4.25, 2.17, 6.001], [9.692, 10.366, 14.774], [6.025, 0.222, 11.481], [6.754, 5.423, 23.149], [9.349, 5.018, 18.768], [4.041, 5.66, 23.249], [3.004, 9.794, 18.897], [2.036, 0.859, 15.577], [0.977, 7.414, 15.139], [7.242, 0.295, 17.084], [4.158, 1.757, 23.289], [8.065, 0.308, 23.291], [3.782, 4.228, 19.19], [6.999, 3.791, 19.958], [2.769, 7.194, 16.17], [7.524, 5.842, 17.265], [6.823, 7.35, 22.463], [1.259, 3.616, 21.68], [5.12, 7.373, 23.682], [10.339, 3.54, 23.269], [7.918, 8.508, 18.667], [9.905, 5.181, 16.103], [8.878, 1.229, 16.522], [4.4, 8.37, 18.951], [9.845, 9.189, 18.514], [8.048, 1.51, 20.996], [2.283, 6.539, 20.156], [9.416, 9.13, 23.084], [3.169, 9.733, 21.012], [4.285, 6.193, 19.325], [3.056, 9.046, 15.201], [7.149, 1.974, 19.075], [7.882, 8.108, 23.856], [8.168, 6.233, 21.318], [9.032, 5.16, 22.843], [5.549, 2.006, 21.856], [0.552, 1.722, 18.892], [2.572, 2.166, 22.207], [4.752, 5.447, 21.434], [0.985, 10.253, 19.628], [2.187, 5.072, 22.686], [2.836, 0.049, 23.448], [8.341, 9.064, 21.374], [6.243, 3.928, 21.701], [4.39, 6.288, 17.197], [6.247, 0.178, 19.666], [1.138, 3.66, 19.571], [10.115, 6.82, 23.329], [4.031, 8.987, 22.919], [0.89, 9.522, 15.615], [6.14, 9.396, 18.112], [4.489, 3.707, 23.764], [5.349, 0.068, 23.409], [7.876, 3.347, 22.747], [5.278, 2.308, 18.29], [10.21, 7.393, 19.444], [8.09, 6.562, 19.316], [6.168, 6.542, 19.566], [9.243, 1.852, 22.626], [9.127, 0.955, 18.739], [0.064, 0.402, 23.236], [6.101, 8.3, 16.295], [1.346, 3.969, 16.217], [6.685, 0.167, 21.783], [0.76, 5.636, 19.092], [0.102, 2.708, 17.104], [2.735, 7.4, 23.145], [1.545, 0.27, 21.715], [3.791, 8.389, 12.56], [1.151, 6.877, 21.937], [5.656, 8.821, 21.516], [0.236, 1.839, 21.051], [0.019, 5.251, 21.248], [0.693, 8.846, 22.052], [2.738, 1.549, 18.888], [3.929, 0.364, 15.379], [9.798, 8.28, 16.715], [8.293, 7.02, 14.469], [2.89, 3.116, 12.79], [3.075, 3.189, 16.871], [3.594, 5.858, 11.975], [0.156, 0.13, 17.173], [2.81, 9.753, 12.121], [9.756, 6.885, 15.536], [1.284, 9.715, 13.178], [6.145, 6.418, 15.774], [8.719, 4.48, 17.204], [8.013, 2.914, 17.452], [0.866, 3.674, 12.496], [10.005, 0.02, 12.634], [7.642, 7.119, 12.767], [1.309, 4.328, 14.319], [3.88, 6.566, 14.57], [8.221, 2.423, 14.996], [4.315, 10.362, 17.357], [1.733, 5.684, 17.295], [10.329, 1.962, 13.46]]}, "structure_after_r2SCAN": {"cell_angstrom": [10.5, 10.5, 29.0], "elements": "O O O Si O O Si Si O O O O O O Si O O Si Si O O O Si O O Si Si Si Si O O O Si Si O O O O O O O O O Si O Si O O O O O O Si Si Si O Si O Si O Si O O Si O Si Si O O O O O O O Hf Hf O O O Hf O O O Hf O Hf Hf O O O O Hf O Hf O O Hf O Hf O Hf O O Hf O Hf O O O O O O Hf O O O O Hf Hf Hf O O O O O Hf O Hf O O O Hf Hf Hf O O Hf O Hf O O O O O Po O O O O O O Al Al O Po Al O Po Po Al O O O O O O", "tags": "0101010001001100011110011111000000101000011100110011001110000000111100112121111221111222211111112111122221221222211122112221111212112112212211211111111111111111111111", "positions_angstrom": [[1.491, 1.993, 8.766], [2.226, 4.501, 10.018], [9.067, 2.102, 5.26], [3.378, 3.082, 18.139], [9.126, 8.83, 7.418], [0.849, 6.151, 11.43], [10.117, 4.784, 8.142], [3.852, 3.66, 6.429], [1.049, 8.034, 7.485], [5.106, 8.531, 10.082], [8.272, 7.332, 5.418], [5.706, 0.946, 7.987], [7.121, 2.022, 9.886], [0.209, 10.176, 8.893], [5.2, 6.271, 7.044], [8.322, 10.027, 5.223], [3.523, 3.583, 7.99], [1.131, 0.683, 9.758], [2.361, 5.974, 10.754], [9.038, 4.152, 12.691], [7.241, 8.735, 11.827], [2.605, 4.09, 5.517], [10.39, 8.672, 8.421], [2.256, 10.26, 10.454], [5.735, 6.79, 12.97], [6.483, 1.736, 11.372], [6.345, 9.389, 10.693], [8.604, 2.781, 13.354], [1.323, 4.971, 5.892], [8.034, 4.657, 5.614], [4.728, 7.453, 6.038], [4.507, 6.543, 8.491], [7.152, 0.854, 8.739], [3.943, 8.838, 6.334], [9.922, 4.991, 9.725], [4.949, 4.838, 6.34], [5.342, 2.675, 12.036], [9.481, 3.463, 7.438], [6.614, 1.457, 5.542], [8.233, 0.871, 7.52], [0.058, 4.29, 5.152], [7.309, 9.914, 9.472], [1.608, 8.924, 17.292], [3.944, 7.908, 9.145], [1.112, 4.947, 7.52], [1.286, 8.006, 5.872], [0.249, 1.35, 10.972], [3.505, 2.258, 10.34], [4.82, 10.1, 5.907], [6.773, 6.34, 7.305], [7.78, 1.745, 12.363], [10.11, 7.719, 9.698], [9.26, 3.594, 5.821], [5.319, 1.043, 6.397], [2.663, 3.092, 9.242], [2.622, 7.321, 9.897], [3.753, 2.213, 11.955], [9.29, 6.03, 7.503], [9.034, 8.709, 5.794], [0.013, 8.662, 5.144], [8.076, 6.075, 6.421], [2.578, 8.879, 5.484], [1.52, 6.485, 5.395], [8.101, 0.973, 5.897], [3.517, 0.776, 12.699], [9.895, 6.399, 10.621], [4.124, 7.022, 12.906], [8.661, 6.541, 11.574], [3.565, 8.89, 7.913], [4.25, 2.17, 6.001], [9.364, 10.422, 14.524], [5.781, 0.286, 11.31], [6.336, 5.695, 22.948], [8.998, 5.248, 18.581], [3.624, 5.932, 23.048], [2.608, 10.042, 18.733], [1.691, 1.051, 15.423], [0.706, 7.614, 14.972], [6.837, 0.477, 16.866], [3.74, 2.029, 23.087], [7.648, 0.58, 23.09], [3.401, 4.463, 19.009], [6.557, 4.085, 19.736], [2.472, 7.434, 16.013], [7.154, 6.023, 17.125], [6.405, 7.622, 22.262], [0.842, 3.888, 21.479], [4.702, 7.645, 23.481], [9.921, 3.812, 23.067], [7.568, 8.74, 18.466], [9.567, 5.38, 15.925], [8.464, 1.437, 16.369], [3.954, 8.572, 18.727], [9.475, 9.417, 18.341], [7.618, 1.807, 20.79], [1.898, 6.801, 19.96], [8.998, 9.403, 22.883], [2.755, 9.996, 20.811], [3.903, 6.426, 19.186], [2.83, 9.27, 15.036], [6.727, 2.246, 18.887], [7.464, 8.38, 23.654], [7.751, 6.505, 21.117], [8.614, 5.432, 22.642], [5.131, 2.279, 21.654], [0.157, 1.99, 18.707], [2.154, 2.439, 22.006], [4.334, 5.719, 21.233], [0.583, 10.511, 19.413], [1.77, 5.345, 22.485], [2.418, 0.321, 23.247], [7.923, 9.336, 21.173], [5.826, 4.201, 21.5], [4.064, 6.442, 17.031], [5.844, 0.433, 19.456], [0.768, 3.918, 19.369], [9.697, 7.092, 23.128], [3.613, 9.259, 22.717], [0.583, 9.732, 15.471], [5.761, 9.572, 17.978], [4.071, 3.98, 23.562], [4.932, 0.34, 23.208], [7.459, 3.619, 22.546], [4.884, 2.56, 18.042], [9.839, 7.637, 19.283], [7.717, 6.79, 19.124], [5.784, 6.892, 19.351], [8.825, 2.124, 22.424], [8.731, 1.229, 18.545], [-0.354, 0.674, 23.035], [5.7, 8.488, 16.15], [0.956, 4.206, 16.038], [6.268, 0.439, 21.582], [0.396, 5.885, 18.896], [-0.292, 2.963, 16.931], [2.317, 7.672, 22.943], [1.127, 0.543, 21.514], [3.601, 8.453, 12.42], [0.733, 7.15, 21.736], [5.238, 9.093, 21.314], [-0.182, 2.104, 20.844], [-0.39, 5.515, 21.039], [0.275, 9.119, 21.85], [2.345, 1.802, 18.699], [3.598, 0.616, 15.301], [9.497, 8.452, 16.566], [8.099, 7.194, 14.321], [2.724, 3.186, 12.698], [2.676, 3.411, 16.682], [3.464, 5.884, 11.914], [-0.28, 0.356, 16.954], [2.644, 9.85, 12.115], [9.49, 7.09, 15.387], [1.067, 9.833, 13.056], [5.746, 6.59, 15.711], [8.375, 4.684, 17.034], [7.606, 3.14, 17.244], [0.689, 3.677, 12.333], [9.787, 0.069, 12.491], [7.462, 7.219, 12.691], [1.001, 4.449, 14.12], [3.624, 6.725, 14.451], [8.007, 2.659, 14.8], [3.956, 10.615, 17.246], [1.386, 5.931, 17.108], [10.14, 2.011, 13.326]]}, "run_times": ["melt and quench of 2 cells with the learned potential PET-MAD, 64 runs (166 atoms): 2,505 to 5,119 s each on 4 vCPUs (AMD EPYC, Intel Xeon).", "r²SCAN relaxation, 127 runs (166 atoms): 404 to 3,787 s each on 16 vCPUs (AMD EPYC, Intel Xeon).", "HSE06 single point, 4 runs (166 atoms): 652 to 1,815 s each on 16 vCPUs (AMD EPYC, Intel Xeon)."]}